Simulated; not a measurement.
{"formula": "RbNa2BO3", "space_group": "Pmmn", "property": "point defect", "of": {"defect": "B vacancy"}, "method": {"name": "HSE06 supercell at one k-point, with the atoms held where r²SCAN left them after a search in PBEsol, and corrected for its size", "program": "VASP 6.6.1, with our DFT code for the band gap and the permittivities, and pydefect 0.10.1 for the correction", "known_error": "This sort of defect wasn't checked systematically, but donors' levels deeper than 0.1 eV were 0.3 eV from measured ones on average, and anion vacancies' 0.5 eV; it binds localised holes less deeply than our study in r²SCAN, by up to 2 eV in the widest gaps."}, "notes": ["Charges from +3 to −3 were calculated, in a supercell of 56 atoms whose images lie 10.0 Å apart. There, at one mean-value k-point, away from Γ, VASP relaxed 41 defect structures with PBEsol, and then, with r²SCAN, the best at each charge that the defect held. A relaxation stops, often at its first step in the second functional, once it is predicted to gain under 4 meV more in the first or 8 meV in the second, and that gain is counted. One that runs out of steps may have up to 50 meV left. The size correction (after Kumagai and Oba) uses a static permittivity of 6.0 to 7.1 by axis.", "VASP then ran HSE06 on six of the defect's structures and on the perfect cell, with the atoms held. Those are the states that were stable in r²SCAN or might become so, and the hybrid hasn't tested any other charge. The valence-band top is the perfect cell's highest level, moved by r²SCAN's step from its k-point to the true top, and the gap of 4.9 eV is HSE06's by our DFT code.", "At a charge of −1 or above, the vacancy's holes can bond the anions around it in many ways. So further starting structures brought those anions together, or moved one towards the empty site. The most promising new structures, if any, were also relaxed in r²SCAN, and count where it finds them clearly lower. A still lower one isn't ruled out.", "Each charge's spin was chosen at a k-point that splits degenerate levels, and in PBEsol unless another came close there, so a higher one may be the true one. Only the nearest neighbours are listed, so longer bonds may be left out.", "The remaining notes are on the crystal's structure and ground state.", "The gap in r²SCAN is typically 20 to 30% too narrow, by our tests."], "caution": "Some of these results are doubtful; see the notes after them.", "values": {"host_band_gap_eV": 4.85, "stable_charges": null, "transition_levels": [{"charges": "+1/0", "above_valence_band_eV": null, "below_conduction_band_eV": null}, {"charges": "0/-1", "above_valence_band_eV": null, "below_conduction_band_eV": null}, {"charges": "-1/-2", "above_valence_band_eV": null, "below_conduction_band_eV": null}, {"charges": "-2/-3", "above_valence_band_eV": 4.04, "below_conduction_band_eV": 0.81}]}, "structure": {"origin_choice": 2, "cell": {"a": 5.668, "b": 6.084, "c": 5.526}, "sites": [["Rb", "2a", 0.25, 0.25, 0.1104], ["Na", "4e", 0.25, 0.5187, 0.6343], ["B", "2b", 0.25, 0.75, 0.2133], ["O", "2b", 0.25, 0.75, 0.9639], ["O", "4f", 0.5398, 0.25, 0.655]], "relaxed_in": "r²SCAN", "starting_structure": "a measured one from the Crystallography Open Database"}, "ground_state": {"method": "r²SCAN", "program": "our DFT code", "energy_above_hull_meV_per_atom": 0, "magnetic_order": "none"}, "notes_on_the_results": {"notes": ["The study in r²SCAN has these doubts. At a charge of −1 the second hole comes out 1.94 eV less deep than the first, but from plain r²SCAN, which tends to spread such carriers. So that charge may well lie lower, and its energy and levels aren't settled. That charge may be the lowest in mid-gap, so the energy there isn't settled. By this method a hole also traps itself in the perfect crystal, by 0.66 eV, so no more than the rest of its depth binds it to the defect. Whether a charge more positive than −1 is stable isn't known, since that turns on an energy that this method can't give. The hybrid ran only on its structures, so a level beside a charge of −1 isn't settled here either.", "As the Fermi level rises through the gap, the defect's charge seems to go from +1 to 0, then −1, then −2, then −3. (+1/0) isn't settled, and came out 1.85 eV above the valence-band top and 3.00 eV below the conduction-band bottom. (0/−1) isn't settled, and came out 2.70 eV above the valence-band top and 2.16 eV below the conduction-band bottom. (−1/−2) isn't settled, and came out 3.21 eV above the valence-band top and 1.64 eV below the conduction-band bottom. (−2/−3) lies 4.04 eV above the valence-band top and 0.81 eV below the conduction-band bottom.", "Counting from the valence-band top, the study from r²SCAN's energies, in the same gap, has (+1/0) at 1.54 eV; (0/−1) at 2.43 eV; (−1/−2) unsettled at 2.72 eV; (−2/−3) at 4.66 eV. That study's energy at a charge of −2 isn't plain r²SCAN's, whose self-interaction tends to spread a carrier. The trapped hole's energy is taken from its orbital, as calculated in the same structure without that carrier. Not all of that study's levels are settled.", "At a charge of −3, its 3 nearest O (at first 1.39 Å away) move about 0.55 Å outwards. At a charge of −2, with one unpaired electron and 92% of the atoms' spin on two O, its 3 nearest O (at first 1.39 Å away) move about 0.45 Å outwards. At a charge of −1, with two unpaired electrons and 94% of the atoms' spin on three O, its 3 nearest O (at first 1.39 Å away) move about 0.3 Å outwards. At a charge of 0, with one unpaired electron and 91% of the atoms' spin on two O, its 3 nearest O (at first 1.39 Å away) move by up to 0.3 Å outwards and 0.5 Å inwards, and two O have formed a bond of 1.45 Å. At a charge of +1, one O atom nearby moves 1.2 Å, into the empty site, and then has 2 O at 1.47 Å.", "With self-interaction taken out, the study in r²SCAN traps a hole 4.66 eV from the valence-band top, at a charge of −2. Methods can differ by half an eV or more on such a carrier, even on one structure.", "HSE06 often makes so wide a gap too narrow, by a few tenths of an eV or, in the widest, by over 2 eV, so levels may lie further from one edge or both than is given, and one just inside the true gap may be missed."]}, "run_times": {"this_property": ["Our DFT code, r²SCAN single point (14 atoms, 54 k-points): 8 s on 4 vCPUs (AMD EPYC).", "Our DFT code, HSE06 single point (14 atoms, 36 k-points): 22 s on 16 vCPUs (AMD EPYC).", "Our DFT code, r²SCAN single point with band energies (14 atoms, 108 k-points, bands at 4 k-points): 9 s on 4 vCPUs (AMD EPYC).", "Our DFT code, r²SCAN DFPT Γ-point phonons, permittivity and Born charges with their ground state (14 atoms, 54 k-points, further k-points of its own for the field's response): 25 s on 16 vCPUs (AMD EPYC).", "pydefect, finite-size charge corrections, 52 runs: 2 to 4 s each on 4 vCPUs, summing to 2.1 min.", "Its runs, timed or not, include those on the perfect crystal, and the semilocal search for the defect's structures."]}}